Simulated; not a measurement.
{"formula": "Sr4Ca8Mg", "space_group": "C2/m", "property": "plasma frequency and Fermi velocity", "method": {"name": "r²SCAN", "program": "The DFT code and BoltzTraP2 26.3.1", "known_error": "In our tests on 28 metals, its plasma frequencies missed the measured ones by 13% in the median and were mostly too high, most of all in the magnets Fe and FeSn, at 1.7 and 2.6 times the measured."}, "notes": ["BoltzTraP2 interpolated the bands from 5968 irreducible k-points. The sums over the Fermi surface are at 300 K, without spin–orbit coupling. The plasma frequency is Drude's, unscreened. All electrons are taken to have one mean free path λ, which isn't calculated. Correlations that make electrons heavier are left out."], "values": {"plasma_frequency_eV": 2.71, "rms_fermi_velocity_1e5_m_per_s": 3.44, "resistivity_times_mean_free_path_1e-16_ohm_m2": 25.0, "lowest_plasma_frequency_eV": 2.57, "highest_plasma_frequency_eV": 2.8, "resistivity_times_mean_free_path_along_best_axis_1e-16_ohm_m2": 22.9, "resistivity_times_mean_free_path_along_worst_axis_1e-16_ohm_m2": 27.6}, "structure": {"cell": {"a": 13.111, "b": 6.18, "c": 15.113, "beta": 105.71}, "sites": [["Sr", "4i", 0.1605, 0, 0.547], ["Sr", "4i", 0.4126, 0, 0.8654], ["Ca", "4i", 0.0921, 0, 0.7948], ["Ca", "4i", 0.211, 0, 0.2986], ["Ca", "4i", 0.2717, 0, 0.0711], ["Ca", "4i", 0.4815, 0, 0.6252], ["Mg", "2a", 0, 0, 0]], "relaxed_in": "r²SCAN", "starting_structure": "a calculated one from the Alexandria database"}, "ground_state": {"method": "r²SCAN", "program": "dft", "energy_above_hull_meV_per_atom": 42, "magnetic_order": "none"}, "notes_on_the_results": {"notes": ["The plasma frequency is 2.80 eV along b, 2.74 at 7° from the normal to the bc plane and 2.57 at 7° from c, with a root mean square of 2.71. On their own k-mesh, these sums have 1.07 states per eV and atom at the Fermi level.", "The resistivity times λ is 22.9 × 10⁻¹⁶ Ω m² along b, 25.1 at 5° from a and 27.6 at 5° from the normal to the ab plane, with a harmonic mean of 25.0."]}, "run_times": {"this_property": ["r²SCAN single point with band energies, 15 runs (13 atoms, 100 k-points): from 18 s (bands at 41 k-points) to 2.1 min (bands at 1,492 k-points) on 16 vCPUs (AMD EPYC), summing to 17 min.", "BoltzTraP2, band interpolation and Boltzmann transport, 5 runs (13 atoms, 13 bands): from 2 s (41 irreducible k-points) to 20 s (2,054 irreducible k-points) on 4 vCPUs (AMD EPYC), summing to 34 s.", "BoltzTraP2, band interpolation and Boltzmann transport (13 atoms, 13 bands, 5,968 irreducible k-points): 1.9 min on 32 vCPUs (AMD EPYC).", "Together these used 5.5 vCPU-hours."]}}